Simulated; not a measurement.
{"formula": "HgFeCl2", "space_group": "C2/m", "property": "Bader charges", "method": {"name": "r²SCAN+U+rVV10 (U = 2.5 eV on Fe), with Bader's analysis of the density", "program": "our DFT code", "known_error": "In our tests on over 100 crystals, our DFT code's and VASP's mean charges of an element differed by 0.01 e in the median, and by about 0.3 e at most, in perchlorates, where our DFT code's match a calculation with all the electrons."}, "notes": ["A Bader charge is not an oxidation state: in a salt it's usually smaller, and in an alloy it also counts how the atoms share the space.", "Our own script averages the atoms' charges, and gives any maximum of the density on a bond between two like atoms of a non-metal or metalloid to those atoms.", "The values leave out spin–orbit coupling.", "The remaining notes are on the crystal's structure and ground state.", "In our tests on five chlorides and bromides, the gap in r²SCAN with a U was up to 1.5 eV too narrow.", "r²SCAN+U+rVV10 can choose the wrong magnetic order, or give one to a crystal that really has none."], "caution": "The crystal's structure or ground state is in some doubt; see the notes after the results.", "structure": {"cell": {"a": 6.204, "b": 3.506, "c": 9.25, "beta": 102.73}, "sites": [["Hg", "2a", 0, 0, 0], ["Fe", "2d", 0, 0.5, 0.5], ["Cl", "4i", 0.2165, 0, 0.6551]], "relaxed_in": "r²SCAN+U+rVV10 (U = 2.5 eV on Fe)", "starting_structure": "a calculated one from the Alexandria database"}, "values": {"mean_charges_e": {"Hg": 0.02, "Fe": 1.35, "Cl": -0.69}, "mean_basin_volumes_Å3": {"Hg": 36.0, "Fe": 10.6, "Cl": 25.8}}, "ground_state": {"method": "r²SCAN+U+rVV10", "program": "our DFT code", "energy_above_hull_meV_per_atom": 60, "magnetic_order": "antiferromagnetic", "kind_of_order_is_decided_in_this_method": false}, "notes_on_the_results": {"notes": ["The remaining notes are on the crystal's structure and ground state.", "The crystal's structure is within 0.1 Å of space group R-3m.", "The magnetic order is undecided, since the lowest states are too close to rank with confidence."]}, "run_times": {"this_property": ["Our DFT code, r²SCAN+U+rVV10 single point with Bader charges (8 atoms, 216 k-points, spin-polarised): 27 s on 16 vCPUs (Intel Xeon)."]}}